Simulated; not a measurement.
{"formula": "MoFe2Ni", "space_group": "P4/mmm", "property": "plasma frequency and Fermi velocity", "method": {"name": "r²SCAN", "program": "The DFT code and BoltzTraP2 26.3.1", "known_error": "In our tests on 28 metals, its plasma frequencies missed the measured ones by 13% in the median and were mostly too high, most of all in the magnets Fe and FeSn, at 1.7 and 2.6 times the measured."}, "notes": ["BoltzTraP2 interpolated the bands from 364 irreducible k-points. The sums over the Fermi surface are at 300 K, without spin–orbit coupling. The plasma frequency is Drude's, unscreened. All electrons are taken to have one mean free path λ, which isn't calculated. Correlations that make electrons heavier are left out.", "These are the figures of the magnetic order that is given, and can change much with that order.", "The remaining notes are on the crystal's structure and ground state.", "r²SCAN puts the magnetic metals Cr, Fe and Co too low in energy beside many of their compounds, so one that has been made can seem unstable, most of all where that element is among its competing phases.", "r²SCAN can give a metal moments that are too large, or that the real one lacks, and can choose the wrong order."], "structure": {"cell": {"a": 3.596, "c": 3.697}, "sites": [["Mo", "1a", 0, 0, 0], ["Fe", "2e", 0, 0.5, 0.5], ["Ni", "1c", 0.5, 0.5, 0]], "relaxed_in": "r²SCAN", "starting_structure": "a calculated one from the Alexandria database"}, "values": {"plasma_frequency_eV": 4.69, "rms_fermi_velocity_1e5_m_per_s": 4.1, "resistivity_times_mean_free_path_1e-16_ohm_m2": 10.3, "lowest_plasma_frequency_eV": 4.63, "highest_plasma_frequency_eV": 4.73, "resistivity_times_mean_free_path_along_best_axis_1e-16_ohm_m2": 9.99, "resistivity_times_mean_free_path_along_worst_axis_1e-16_ohm_m2": 10.9, "spin_polarisation_of_current_percent": -45}, "ground_state": {"method": "r²SCAN", "program": "dft", "energy_above_hull_meV_per_atom": 257, "magnetic_order": "ferrimagnetic"}, "notes_on_the_results": {"notes": ["The plasma frequency is 4.73 eV in the ab plane and 4.63 along c, with a root mean square of 4.69.", "The resistivity times λ is 9.99 × 10⁻¹⁶ Ω m² in the ab plane and 10.9 along c, with a harmonic mean of 10.3.", "The mean plasma frequency is 2.46 eV for the majority spin and 4.00 eV for the minority spin, which add in squares. In these sums the two spins have 0.23 and 0.37 states per eV and atom, with root-mean-square velocities of 3.48 and 4.44 × 10⁵ m/s. With one relaxation time, the current's spin polarisation is 45%, in favour of the minority spin."]}, "run_times": {"this_property": ["r²SCAN single point with band energies (4 atoms, 4,356 k-points, bands at 150 k-points, spin-polarised): 46 s on 4 vCPUs (Intel Xeon).", "r²SCAN single point with band energies, 2 runs (4 atoms, 4,356 k-points, spin-polarised): 7 s (bands at 364 k-points) and 9 s (bands at 320 k-points) on 16 vCPUs (AMD EPYC).", "BoltzTraP2, band interpolation and Boltzmann transport, 2 runs (4 atoms): 13 s (11 bands, 150 irreducible k-points) and 15 s (13 bands, 364 irreducible k-points) on 4 vCPUs (AMD EPYC).", "Together these used 9.2 vCPU-minutes."]}}